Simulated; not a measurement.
{"formula": "Co2MnGe", "space_group": "P4/mmm", "property": "relaxed structure and formation energy", "method": {"name": "r²SCAN", "program": "dft", "known_error": "On magnetic metals in our tests, it missed measured formation enthalpies by 0.08 eV per atom and volumes by 2% on average. Its competing phases and elements may have used any of our builds. Put on one zero, their energies agreed within 0.13 meV per atom in nine of ten, but about one magnetic run in fifty ended in another state."}, "notes": ["A learned potential took the relaxation's first steps, and DFT finished it. No distortion of lower symmetry was looked for, except any that an order of spins or orbitals brings, so the crystal may be unstable against one.", "The hull is built from a list of measured and predicted phases of these elements, in the same method. Most of those were relaxed by a learned potential and then loosely by DFT, which in a few left the potential's cell as it was.", "In our tests the cohesive energies of 22 transition metals missed by 0.4 eV per atom on average, and a compound carries its elements' errors in proportion.", "The states at the Fermi level are averaged over about 0.1 eV.", "r²SCAN puts the magnetic metals Cr, Fe and Co too low in energy beside many of their compounds, so one that has been made can seem unstable, most of all where that element is among its competing phases. In our tests, the formation energies of CoSb, Co₂P, Zr₂Co, HfCo₂, FeGe, FeSi and Cr₃Si lay about 0.1 to 0.2 eV per atom above measured ones, but those of Pt's alloys with Cr or Fe (CrPt₃, FePt, FePt₃ and Fe₃Pt) lay about as far below.", "r²SCAN can give a metal moments that are too large, or that the real one lacks, and can choose the wrong order."], "structure": {"cell": {"a": 3.955, "c": 2.965}, "sites": [["Co", "2e", 0, 0.5, 0.5], ["Mn", "1a", 0, 0, 0], ["Ge", "1c", 0.5, 0.5, 0]], "relaxed_in": "r²SCAN", "before_relaxation": {"source": "a calculated one from the Open Quantum Materials Database", "space_group": "P4/mmm", "cell": {"a": 3.961, "c": 3.036}, "sites": [["Co", "2e", 0, 0.5, 0.5], ["Mn", "1a", 0, 0, 0], ["Ge", "1c", 0.5, 0.5, 0]]}}, "values": {"formation_energy_eV_per_atom": -0.2, "energy_above_hull_meV_per_atom": 72, "cohesive_energy_eV_per_atom": 4.34, "band_gap_eV": 0.0, "states_at_fermi_level_per_eV_per_atom": 0.32, "unenhanced_sommerfeld_coefficient_mJ_per_K2_per_mol_of_atoms": 0.76, "density_g_per_cm3": 8.79, "volume_Å3_per_atom": 11.59, "magnetic_order": "ferromagnetic", "kind_of_order_is_decided_in_this_method": true, "net_moment_μB_per_formula_unit": 5.0, "dimensions_of_bonding": 3, "is_polar": false, "nearest_neighbours_Å": {"Co–Ge": 2.47, "Co–Mn": 2.47}, "neighbours": {"Co": "4 Mn at 2.47 Å, 4 Ge at 2.47 Å and 4 Co at 2.80 Å", "Mn": "8 Co at 2.47 Å, 4 Ge at 2.80 Å and 2 Mn at 2.97 Å", "Ge": "8 Co at 2.47 Å and 4 Mn at 2.80 Å"}, "shortest_distances_of_other_pairs_Å": {"Ge–Ge": 2.97}, "lowest_mixture_of_other_formulas": [{"formula": "Mn4Co11Ge5", "space_group": "R-3m", "share_of_atoms": 0.625, "formation_energy_eV_per_atom": -0.225, "structure_is_from": "the Materials Project"}, {"formula": "Mn2Co3Ge", "space_group": "P-3m1", "share_of_atoms": 0.188, "formation_energy_eV_per_atom": -0.226, "structure_is_by_analogy": true}, {"formula": "MnCoGe", "space_group": "Ima2", "share_of_atoms": 0.188, "formation_energy_eV_per_atom": -0.242, "structure_is_by_analogy": true}], "energy_above_that_mixture_meV_per_atom": 29}, "measured": ["Measured on Co2MnGe (L21 Heusler, Fm-3m): band gap 0 eV (metallic, no gap).", "Measured on Co2MnGe (Fm-3m): formation enthalpy -127 kJ/mol, or -0.328 eV per atom (give or take 0.031, at 298 K, by direct synthesis calorimetry).", "Measured on Co2MnGe (Fm-3m): formation enthalpy -0.3275 eV/atom (powder, 298 K, high-temperature direct synthesis calorimetry).", "Measured on Co2MnGe (Fm-3m): formation enthalpy -126.4 kJ/mol, or -0.3275 eV/atom (powder, 298 K, high-temperature direct synthesis calorimetry).", "Measured on Co2MnGe (Fm-3m): saturation moment per atom 1.27 μB (low temperature compared to Tc, SQUID magnetometry).", "Measured on Co2MnGe (Heusler, Fm-3m): saturation moment per atom 1.23 μB.", "Measured on MnCo2Ge (Fm-3m): saturation moment per atom 1.245 μB (5 K, SQUID magnetometry)."], "notes_on_the_results": {"notes": ["The formation energy is relative to ferromagnetic fcc Co (lower in r²SCAN than its usual form), antiferromagnetic δ-Mn (lower in r²SCAN than its usual form) and diamond Ge.", "The crystal lies 72 meV per atom above another structure of this formula, one from the Materials Project in space group Fm-3m. That structure has a formation energy of −0.272 eV per atom and 11.5 Å³ per atom, and is listed with 4 atoms in its primitive cell. On its own mesh of k-points, that structure's gap is zero in r²SCAN. The Materials Project or the COD lists a sample in that space group."]}, "run_times": {"relaxation_and_ground_state": ["The learned potential PET-OMat, first guess at the structure, which DFT may not use (4 atoms): 8 s on 4 vCPUs (AMD EPYC).", "r²SCAN single point, 13 runs (spin-polarised): from 7 s (4 atoms, 180 k-points) to 24 s (8 atoms, 504 k-points, light settings) on 4 vCPUs (AMD EPYC), summing to 2.7 min.", "r²SCAN single point, 4 runs (spin-polarised): from 9 s (8 atoms, 8×8×8 k-mesh, light settings) to 22 s (8 atoms, 900 k-points) on 16 vCPUs (AMD EPYC), summing to 65 s.", "r²SCAN relaxation (4 atoms, 784 k-points, spin-polarised, 6 steps): 13 s on 4 vCPUs (AMD EPYC).", "r²SCAN relaxation, 4 runs (spin-polarised): from 14 s (8 atoms, 400 k-points, 6 steps) to 21 s (8 atoms, 420 k-points, 6 steps) on 16 vCPUs (AMD EPYC), summing to 71 s.", "r²SCAN single point with band energies (4 atoms, 4,320 k-points, bands at 397 k-points, spin-polarised): 15 s on 16 vCPUs (AMD EPYC).", "r²SCAN single point with band energies, 2 runs (4 atoms, 4,320 k-points, spin-polarised): 23 s (bands at 24 k-points) and 24 s (bands at 35 k-points) on 4 vCPUs (AMD EPYC).", "Together these used 56 vCPU-minutes."]}}